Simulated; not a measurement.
{"series": "Ir(MeCp)(chd)* + O* → Ir(cyclo[CH2CHCHCHCHCH])(MeCp)* + OH* (MeCp is methylcyclopentadienyl, C6H7) (chd is 1,3-cyclohexadiene, C6H8) on Ir(111)", "what_changes": "the layer that covers the face", "about": "These values are gathered from the members' own records, and the series may have further members that aren't given here. A pair of members is compared in the methods that have both. The methods disagree on it if two put it in opposite orders, each by more than any stated margin, and it's otherwise too close to tell if one is within that margin. Signs are counted likewise. A percentage is null where the mean size is within the margin. Agreement between methods doesn't show that they're right.", "quantities": [{"quantity": "the top above the reactants, in eV", "methods_and_checks": ["Plane-wave PAW DFT. rev-vdW-DF2 made the structures and vibrations, from starts that learned potentials proposed, and r²SCAN+rVV10, optB88-vdW and RPBE are single points on those structures. optB88-vdW is close kin to rev-vdW-DF2, so their agreement shows little. RPBE has no dispersion, so it binds large fragments too weakly, to the slab and to each other. A star marks what is adsorbed. Energies are electronic, with no zero-point energy unless they say so. PET-MAD ran with D3 dispersion. A covered cell keeps its whole layer, and no barrier to getting through that is counted. Against 15 barriers of small molecules on Ru, Rh, Ir and NiAl, derived from measurements (three are those of functionals that match molecular beams, one of them RPBE), the mean absolute error was 0.41 eV (46% of the mean size) in rev-vdW-DF2, 0.50 (55%) in r²SCAN+rVV10, 0.35 (39%) in optB88-vdW and 0.16 (18%) in RPBE. On average rev-vdW-DF2 put the 7 from the gas 0.56 eV (77%) too low, the 5 splittings on the surface 0.29 eV (31%) too low and the 3 recombinations 0.28 eV (22%) too high. In rev-vdW-DF2, 29 differences between them of over 0.2 eV (0.87 on average) were 58% off, and 86% had the right sign. So rev-vdW-DF2 missed our pass mark (0.2 eV and 25%, with differences under 50% off and 85% right in sign). RPBE met it. Trends between faces are barely tested. No measured case had a halogen, a precursor or a large ligand, or was on Mo or a silicide. That check is of clean faces. Among spectators only two values were checked, water's binding among O on Ru and CO's barrier to burning among O on Rh (with 0.44 of a layer, against the measured 0.5), and the mean absolute error was 0.18 eV (20% of the mean size) in rev-vdW-DF2, 0.33 (37%) in r²SCAN+rVV10, 0.18 (21%) in optB88-vdW and 0.27 (30%) in RPBE. These are too few for a pass."], "members": [{"member": "none", "rev-vdW-DF2": 1.29, "r²SCAN+rVV10": 1.52, "optB88-vdW": 1.27, "RPBE": 0.84}, {"member": "O*, 8 in the cell, or 5.0 a nm²", "rev-vdW-DF2": 1.13, "r²SCAN+rVV10": 1.31, "optB88-vdW": 1.09, "RPBE": 0.8}, {"member": "O*, 12 in the cell, or 7.4 a nm²", "note": "Its own record lists doubts.", "rev-vdW-DF2": 0.85, "r²SCAN+rVV10": 1.15, "optB88-vdW": 0.76, "RPBE": 0.3}], "agreement": {"margin": 0.05, "all methods but RPBE": {"on_each_member's_sign": {"agree": 3, "disagree": 0}, "on_each_pair's_order": {"agree": 3, "disagree": 0}}, "all methods": {"on_each_member's_sign": {"agree": 3, "disagree": 0}, "on_each_pair's_order": {"agree": 2, "disagree": 0, "too_close_to_tell": 1}}, "r²SCAN+rVV10 against rev-vdW-DF2": {"on_each_member's_sign": {"agree": 3, "disagree": 0}, "on_each_pair's_order": {"agree": 3, "disagree": 0}, "mean_difference": 0.237, "mean_absolute_difference_as_percent_of_the_mean_size": 21.7, "mean_absolute_difference_in_changes_between_members_as_percent_of_their_mean_size": 27.3}, "optB88-vdW against rev-vdW-DF2": {"on_each_member's_sign": {"agree": 3, "disagree": 0}, "on_each_pair's_order": {"agree": 3, "disagree": 0}, "mean_difference": -0.05, "mean_absolute_difference_as_percent_of_the_mean_size": 4.6, "mean_absolute_difference_in_changes_between_members_as_percent_of_their_mean_size": 15.9}, "RPBE against rev-vdW-DF2": {"on_each_member's_sign": {"agree": 3, "disagree": 0}, "on_each_pair's_order": {"agree": 2, "disagree": 0, "too_close_to_tell": 1}, "mean_difference": -0.443, "mean_absolute_difference_as_percent_of_the_mean_size": 40.7, "mean_absolute_difference_in_changes_between_members_as_percent_of_their_mean_size": 50.0}}}]}